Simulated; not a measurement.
{"case": "C in place of Si at the interface of ScSi(010) on Si(001)", "method": "The results below are calculated by density functional theory, and not measured. Each follows the name of its functional. The learned potential PET-MAD relaxed 201 starting structures. From its lowest and undistorted sites, r²SCAN in our DFT code (PAW, 500 eV, Gaussian smearing of 0.1 eV) relaxed 17 to 0.02 eV/Å on a shifted 3×3 k-mesh, and gave the listed sites' values on 6×6. The slab has a dipole correction. Its two ends are held, at the distance that PET-MAD's relaxation or else the clean cell gave, unless r²SCAN's stress across it was over 0.3 GPa and so reset that. HSE06, also in our DFT code, ran on the whole cell at r²SCAN's structures. Its value is its difference from r²SCAN on 4×4, added to r²SCAN's. Taking that on 3×3 instead moves the energies and shifts that are given by up to 0.02 eV. For 5 of HSE06's sites our DFT code warned that a state with a gap or unpaired electrons might lie lower, which wasn't pursued. Band edges are the bulk crystal's in the same functional, placed in the cell by the potential at its atoms. For the lower density, only each region's lowest site, and any undistorted rival of a distorted one, were relaxed again by r²SCAN in a wider cell, with spin where they had it and values on 2×2. The meshes leave a change of under about 0.03 eV between the densities unresolved. A site has spin only where a moment is given. Nothing has spin–orbit coupling.", "check_against_measurements": "This method failed its check against measurements: r²SCAN missed 14 segregation and partition energies at silicides and germanides by 0.46 eV (root mean square), against 0.28 eV for guessing zero, though nearly all of those rest on one study each and about half weren't at equilibrium. Its shifts at the lowest site missed 22 measured changes in the effective barrier, mostly at unknown densities of dopant, by 0.26 eV, against 0.29 eV for guessing no change, and had the right sign for only 11 of the 15 that were 0.1 eV or more. No measurement tested the segregation energy from the semiconductor's interior, which site is lowest, the barriers themselves, or any value in HSE06 or at the lower density.", "numerical_checks": "In 24 cases at contacts, r²SCAN single points in VASP came within 0.08 eV of our DFT code's for one segregation energy each and any shift, and a finer k-mesh moved those by up to 0.04 eV. A longer search found no lower site for that energy but for a form of Se in Si that only a dense sheet can take. A slab thinner by a fifth moved four dopants' energies at one contact by up to 0.07 eV from the semiconductor's interior and 0.13 eV from the metal's.", "limits": "This is one ordered interface at 0 K, with one dopant atom in each cell. It has no steps, dislocations, vacancies, clusters or second phases, which can dominate a real sample, and nothing tests whether so much of the dopant would dissolve.", "interface": "Calculated figures here are r²SCAN's, unless another method is named. ScSi (CrB type, space group Cmcm, with a = 3.99, b = 9.89 and c = 3.66 Å before straining) is laid with its (010) face on Si(001), and its [1 0 0] direction along the semiconductor's [1 1 0]. The semiconductor has r²SCAN's own lattice, and the contact is strained to fit it, by −3.5% along that direction and +5.1% across it. That leaves it under a mean tension of 1.7 GPa, which a relaxed film lacks. That stress lowers a dopant's energy inside the contact by about 0.05 eV for each 5 Å³ that it adds, and does the opposite for one that shrinks the crystal. This orientation was picked because it fits a small cell, and needn't be the one in which a real film grows. The Si ends in a plane of 4 Si. The next plane has 4 Sc, and the one over it 4 Sc. The bonds from the semiconductor to the contact, up to 1.2 times the sum of the covalent radii, are 28 Si–Sc of 2.73 to 2.82 Å. The slab has 29 Å of the semiconductor under 15 Å of the contact. The contact's far face is held on the strained crystal's sites, and is bare. Hydrogen closes every bond of the semiconductor's far face. In r²SCAN the Fermi level lies in or close to the conduction band, so carriers bend the bands, by 0.09 eV between a depth of 8 Å and where the barrier is read. The learned potential PET-MAD searched over where each crystal ends and how the two lie, with single atoms of Sc and Si added or removed, and r²SCAN relaxed 6 of its lowest structures. The lowest of those was taken. Short anneals with that potential then found no lower arrangement of the same atoms. The search may have missed a lower structure, and kept only abrupt ones, so any mixing or further reaction of the two crystals is left out. The structure wasn't compared with a measured one.", "definitions": "The segregation energy is that of the cell with C on the lowest site found at the interface, less that with it on the lowest found in one side's interior, both in place of Si. It is negative where the dopant prefers the interface, which reaches from about 3.8 Å under the boundary to 3.8 Å over it. The boundary is the height at which Si, below, meets ScSi. The energies in sites count from that lowest site at the interface. Every cell is neutral and has one dopant, so in an interior too the dopants form a sheet. Its carriers can pass to the other side, 1 to 2 nm away, so that reference isn't a bulk crystal's at a set Fermi level. The shift is the doped cell's barrier for electrons less the clean cell's, from the electrostatic potential at the deep atoms of each side, so that it includes any band bending in the first 1 to 2 nm. The barrier for holes changes by as much the other way. A barrier lies between the Fermi level and a band edge of bulk Si, and is negative where the Fermi level is in that band. C was also tried in place of Sc or as an interstitial, with DFT only where the potential put that near the lowest. Sites that replace different atoms are compared at the chemical potentials that the crystals Si and ScSi set.", "warnings": ["Some of these results are doubtful; see the notes after them."], "dopant_density_in_1e14_per_cm2": 1.69, "segregation_energy_eV": {"from the interior of Si": {"r2SCAN": -0.57, "HSE06": -0.56}, "from the interior of ScSi": {"r2SCAN": -1.3, "HSE06": -1.41}}, "electron_barrier_shift_eV": {"r2SCAN": 0.24, "HSE06": 0.32}, "lowest_site_at_the_interface": {"relaxed_in": "r2SCAN", "place": "the first atomic layer of Si", "sort": "in place of Si", "height_over_the_boundary_A": 0.3, "neighbours": "1 Si at 1.84 Å and 5 Sc at 2.18 to 2.54 Å", "replaces_atom": 87, "moved_off_that_site_A": 0.6, "largest_move_of_another_atom_A": 1.4}, "partition_energy_eV": {"inside ScSi less inside Si": {"r2SCAN": 0.73, "HSE06": 0.85}}, "barriers_eV": {"r2SCAN": {"clean": {"for electrons": -0.04, "for holes": 0.82}, "doped": {"for electrons": 0.2, "for holes": 0.58}}, "HSE06": {"clean": {"for electrons": -0.01, "for holes": 1.16}, "doped": {"for electrons": 0.31, "for holes": 0.84}}}, "at_a_lower_density_in_r2SCAN": {"dopant_density_in_1e14_per_cm2": 0.42, "segregation_energy_eV": {"from the interior of Si": -0.4, "from the interior of ScSi": -1.33}, "electron_barrier_shift_eV": 0.02, "neighbours_at_the_interface": "1 Si at 1.84 Å and 5 Sc at 2.17 to 2.52 Å"}, "over_all_sorts_of_site_in_r2SCAN": {"lowest_sort": {"at the interface": "as an interstitial", "inside Si": "in place of Si", "inside ScSi": "as an interstitial"}, "segregation_energy_eV": {"from the interior of Si": -1.05, "from the interior of ScSi": -0.61}, "electron_barrier_shift_eV": 0.01}, "sites": [{"relaxed_in": "r2SCAN", "place": "the interior of Si", "sort": "in place of Si", "height_over_the_boundary_A": -15.3, "neighbours": "4 Si at 2.03 Å", "replaces_atom": 43, "counts_as_the_interface": false, "energy_eV": {"r2SCAN": 0.57, "HSE06": 0.56}, "raises_the_upper_ends_levels_against_the_lowers_by_eV": {"r2SCAN": -0.2}}, {"relaxed_in": "r2SCAN", "place": "the seventh atomic layer of Si", "sort": "in place of Si", "height_over_the_boundary_A": -8.5, "neighbours": "4 Si at 2.02 to 2.03 Å", "replaces_atom": 48, "counts_as_the_interface": false, "energy_eV": {"r2SCAN": 0.54}, "raises_the_upper_ends_levels_against_the_lowers_by_eV": {"r2SCAN": -0.17}}, {"relaxed_in": "r2SCAN", "place": "the third atomic layer of Si", "sort": "in place of Si", "height_over_the_boundary_A": -3.2, "neighbours": "4 Si at 2.00 to 2.03 Å", "replaces_atom": 85, "counts_as_the_interface": true, "energy_eV": {"r2SCAN": 0.47, "HSE06": 0.45}, "electron_barrier_shift_eV": {"r2SCAN": 0.17, "HSE06": 0.22}}, {"relaxed_in": "r2SCAN", "place": "the second atomic layer of Si", "sort": "in place of Si", "height_over_the_boundary_A": -1.8, "neighbours": "3 Si at 1.93 Å and 2 Sc at 2.62 Å", "replaces_atom": 86, "counts_as_the_interface": true, "energy_eV": {"r2SCAN": 0.62}, "electron_barrier_shift_eV": {"r2SCAN": 0.2}}, {"relaxed_in": "r2SCAN", "place": "the first atomic layer of Si", "sort": "in place of Si", "height_over_the_boundary_A": -0.2, "neighbours": "2 Si at 2.01 Å and 5 Sc at 2.46 to 2.60 Å", "replaces_atom": 87, "largest_move_of_another_atom_A": 0.8, "counts_as_the_interface": true, "energy_eV": {"r2SCAN": 0.61}, "electron_barrier_shift_eV": {"r2SCAN": 0.13}}, {"relaxed_in": "r2SCAN", "place": "the first atomic layer of Si", "sort": "in place of Si", "height_over_the_boundary_A": 0.3, "neighbours": "1 Si at 1.84 Å and 5 Sc at 2.18 to 2.54 Å", "replaces_atom": 87, "moved_off_that_site_A": 0.6, "largest_move_of_another_atom_A": 1.4, "counts_as_the_interface": true, "energy_eV": {"r2SCAN": 0.0, "HSE06": 0.0}, "electron_barrier_shift_eV": {"r2SCAN": 0.24, "HSE06": 0.32}}, {"relaxed_in": "r2SCAN", "place": "the interface", "sort": "as an interstitial", "height_over_the_boundary_A": 0.5, "neighbours": "2 Si at 1.91 Å and 4 Sc at 2.18 to 2.59 Å", "counts_as_the_interface": true, "energy_eV": {"r2SCAN": -0.49, "HSE06": -0.52}, "electron_barrier_shift_eV": {"r2SCAN": 0.01, "HSE06": -0.01}}, {"relaxed_in": "r2SCAN", "place": "the interior of ScSi", "sort": "as an interstitial", "height_over_the_boundary_A": 7.3, "neighbours": "2 Si at 1.94 Å and 5 Sc at 2.15 to 2.76 Å", "counts_as_the_interface": false, "energy_eV": {"r2SCAN": 0.12}}, {"relaxed_in": "r2SCAN", "place": "the interior of ScSi", "sort": "in place of Si", "height_over_the_boundary_A": 7.8, "neighbours": "1 Si at 2.02 Å and 3 Sc at 2.35 to 2.44 Å", "replaces_atom": 118, "moved_off_that_site_A": 0.5, "counts_as_the_interface": false, "energy_eV": {"r2SCAN": 1.3, "HSE06": 1.41}}], "change_in_an_electrons_potential_energy": {"about": "In r²SCAN, with the dopant on that lowest site: the median over the other atoms in slices of 4 Å, against the deep atoms of Si.", "height_over_the_boundary_A": [-29, -26, -22, -18, -14, -10, -6, -2, 2, 6, 10, 14], "eV": [0.0, 0.0, 0.0, 0.0, 0.01, 0.02, 0.05, 0.03, -0.25, -0.23, -0.24, -0.24]}, "structures": {"about": "Cartesian positions in Å, both relaxed in r²SCAN. The doped one has the lowest site at the interface, and began from PET-MAD's relaxed structure. Atoms count from 1.", "cell": [[7.6993, 0.0, 0.0], [0.0, 7.6993, 0.0], [0.0, 0.0, 58.3135]], "boundary_z": 36.73, "held_atoms": [1, 2, 9, 10, 17, 18, 25, 26, 33, 34, 35, 36, 37, 38, 39, 40, 123, 124, 131, 132, 139, 140, 147, 148], "clean": ["Si 1.607 5.764 7.814", "Si 1.955 7.689 9.099", "Si 3.876 3.839 10.459", "Si 3.839 5.764 11.820", "Si 5.763 1.915 13.182", "Si 5.765 3.840 14.543", "Si 7.690 7.690 15.905", "Si 7.689 1.916 17.267", "Si 1.607 1.914 7.814", "Si 1.955 3.839 9.099", "Si 3.876 7.689 10.460", "Si 3.839 1.915 11.820", "Si 5.763 5.765 13.181", "Si 5.765 7.689 14.543", "Si 7.690 3.840 15.905", "Si 7.689 5.765 17.268", "Si 5.457 5.764 7.813", "Si 5.805 7.689 9.099", "Si 0.026 3.840 10.459", "Si 7.688 5.764 11.820", "Si 1.914 1.915 13.182", "Si 1.916 3.840 14.543", "Si 3.840 7.690 15.905", "Si 3.840 1.916 17.267", "Si 5.457 1.914 7.814", "Si 5.805 3.839 9.099", "Si 0.026 7.689 10.460", "Si 7.688 1.915 11.820", "Si 1.914 5.765 13.182", "Si 1.916 7.690 14.543", "Si 3.840 3.841 15.905", "Si 3.840 5.765 17.267", "H 0.133 5.764 7.613", "H 2.172 5.764 6.440", "H 2.174 1.914 6.441", "H 0.134 1.914 7.611", "H 3.983 5.764 7.611", "H 6.024 5.764 6.440", "H 3.983 1.914 7.613", "H 6.022 1.914 6.440", "Si 1.915 5.766 18.630", "Si 1.915 7.691 19.992", "Si 3.839 3.841 21.354", "Si 3.840 5.766 22.716", "Si 5.764 1.917 24.078", "Si 5.765 3.842 25.441", "Si 7.690 7.691 26.803", "Si 7.690 1.917 28.165", "Si 1.915 5.766 29.527", "Si 1.915 7.691 30.888", "Si 3.840 3.840 32.250", "Si 1.915 1.916 18.630", "Si 1.915 3.841 19.992", "Si 3.839 7.691 21.354", "Si 3.840 1.917 22.716", "Si 5.764 5.766 24.078", "Si 5.765 7.691 25.441", "Si 7.690 3.841 26.803", "Si 7.690 5.766 28.165", "Si 1.915 1.916 29.527", "Si 1.915 3.841 30.888", "Si 3.840 7.690 32.250", "Si 5.764 5.766 18.630", "Si 5.764 7.691 19.992", "Si 7.689 3.841 21.354", "Si 7.689 5.766 22.716", "Si 1.915 1.917 24.078", "Si 1.915 3.842 25.441", "Si 3.840 7.691 26.803", "Si 3.840 1.917 28.165", "Si 5.765 5.766 29.527", "Si 5.765 7.691 30.888", "Si 7.690 3.841 32.250", "Si 5.764 1.916 18.630", "Si 5.764 3.841 19.992", "Si 7.689 7.691 21.354", "Si 7.689 1.917 22.716", "Si 1.915 5.766 24.078", "Si 1.915 7.691 25.441", "Si 3.840 3.841 26.803", "Si 3.840 5.766 28.165", "Si 5.765 1.916 29.527", "Si 5.765 3.841 30.888", "Si 7.690 7.690 32.250", "Si 3.840 5.765 33.601", "Si 5.765 1.916 34.951", "Si 5.765 3.841 36.452", "Sc 3.840 1.916 37.020", "Sc 5.765 3.842 39.175", "Si 3.840 1.917 39.767", "Sc 3.840 7.691 41.947", "Si 5.765 1.917 41.341", "Si 3.840 1.916 33.601", "Si 5.765 5.765 34.951", "Si 5.764 7.690 36.452", "Sc 3.840 5.765 37.020", "Sc 5.765 7.691 39.175", "Si 3.840 5.766 39.767", "Sc 3.840 3.842 41.946", "Si 5.765 5.767 41.341", "Si 7.690 5.765 33.601", "Si 1.915 1.916 34.951", "Si 1.915 3.841 36.452", "Sc 7.690 1.915 37.020", "Sc 1.915 3.842 39.175", "Si 7.690 1.917 39.767", "Sc 7.690 7.692 41.947", "Si 1.915 1.917 41.341", "Si 7.690 1.916 33.601", "Si 1.915 5.765 34.951", "Si 1.916 7.690 36.452", "Sc 7.690 5.766 37.020", "Sc 1.916 7.691 39.175", "Si 7.690 5.767 39.767", "Sc 7.690 3.842 41.946", "Si 1.915 5.767 41.341", "Sc 1.915 5.769 44.113", "Si 7.690 3.844 44.716", "Sc 7.689 1.919 46.881", "Sc 1.914 3.844 49.073", "Si 7.689 1.919 49.648", "Si 1.915 3.844 46.290", "Sc 7.689 7.694 51.813", "Si 1.914 1.920 51.221", "Sc 1.915 1.919 44.113", "Si 7.690 7.693 44.716", "Sc 7.689 5.769 46.881", "Sc 1.915 7.694 49.073", "Si 7.689 5.769 49.648", "Si 1.915 7.694 46.290", "Sc 7.689 3.845 51.813", "Si 1.914 5.769 51.221", "Sc 5.765 5.769 44.113", "Si 3.840 3.844 44.716", "Sc 3.840 1.919 46.881", "Sc 5.764 3.844 49.073", "Si 3.839 1.920 49.648", "Si 5.765 3.844 46.290", "Sc 3.839 7.694 51.813", "Si 5.764 1.920 51.221", "Sc 5.765 1.919 44.113", "Si 3.840 7.693 44.716", "Sc 3.840 5.769 46.881", "Sc 5.764 7.694 49.073", "Si 3.839 5.769 49.648", "Si 5.765 7.693 46.290", "Sc 3.839 3.845 51.813", "Si 5.764 5.769 51.221"], "doped": ["Si 1.607 5.764 7.909", "Si 1.955 7.689 9.194", "Si 3.876 3.816 10.554", "Si 3.839 5.735 11.915", "Si 5.764 1.867 13.277", "Si 5.767 3.786 14.640", "Si 7.692 7.618 16.001", "Si 7.692 1.836 17.365", "Si 1.607 1.914 7.908", "Si 1.955 3.839 9.194", "Si 3.876 7.666 10.554", "Si 3.839 1.885 11.915", "Si 5.764 5.717 13.277", "Si 5.767 7.636 14.639", "Si 7.692 3.767 16.002", "Si 7.692 5.687 17.363", "Si 5.457 5.764 7.908", "Si 5.805 7.689 9.193", "Si 0.026 3.816 10.554", "Si 7.689 5.735 11.915", "Si 1.915 1.867 13.277", "Si 1.917 3.786 14.639", "Si 3.842 7.618 16.001", "Si 3.842 1.836 17.365", "Si 5.457 1.914 7.908", "Si 5.805 3.839 9.193", "Si 0.026 7.666 10.554", "Si 7.689 1.885 11.915", "Si 1.915 5.717 13.277", "Si 1.917 7.636 14.639", "Si 3.842 3.767 16.002", "Si 3.842 5.687 17.363", "H 0.133 5.764 7.708", "H 2.172 5.764 6.535", "H 2.174 1.914 6.535", "H 0.134 1.914 7.706", "H 3.983 5.764 7.705", "H 6.024 5.764 6.535", "H 3.983 1.914 7.708", "H 6.022 1.914 6.535", "Si 1.917 5.668 18.724", "Si 1.917 7.584 20.090", "Si 3.841 3.721 21.450", "Si 3.842 5.636 22.819", "Si 5.766 1.771 24.165", "Si 5.766 3.675 25.544", "Si 7.685 7.531 26.893", "Si 7.694 1.730 28.287", "Si 1.916 5.569 29.568", "Si 1.916 7.398 31.028", "Si 3.806 3.674 32.313", "Si 1.917 1.817 18.728", "Si 1.917 3.739 20.087", "Si 3.842 7.566 21.453", "Si 3.840 1.790 22.809", "Si 5.766 5.613 24.184", "Si 5.766 7.545 25.529", "Si 7.691 3.657 26.908", "Si 7.680 5.596 28.238", "Si 1.916 1.671 29.668", "Si 1.915 3.661 30.929", "Si 3.860 7.359 32.388", "Si 5.767 5.669 18.725", "Si 5.767 7.586 20.090", "Si 7.693 3.721 21.450", "Si 7.691 5.636 22.819", "Si 1.917 1.773 24.172", "Si 1.916 3.686 25.543", "Si 3.846 7.530 26.893", "Si 3.836 1.730 28.287", "Si 5.766 5.595 29.611", "Si 5.765 7.498 31.000", "Si 7.723 3.674 32.313", "Si 5.767 1.818 18.728", "Si 5.767 3.739 20.089", "Si 7.692 7.566 21.453", "Si 7.693 1.790 22.809", "Si 1.917 5.620 24.183", "Si 1.916 7.547 25.538", "Si 3.840 3.657 26.908", "Si 3.851 5.596 28.238", "Si 5.765 1.738 29.649", "Si 5.765 3.683 30.989", "Si 7.670 7.359 32.388", "Si 3.955 5.466 33.864", "Si 5.765 1.774 34.733", "C 5.765 4.116 37.010", "Sc 4.075 2.217 36.988", "Sc 5.765 3.981 39.182", "Si 3.845 2.038 39.758", "Sc 3.837 7.800 41.937", "Si 5.764 2.028 41.358", "Si 3.769 1.689 33.554", "Si 5.765 4.186 35.170", "Si 5.765 7.802 36.474", "Sc 4.041 5.710 36.927", "Sc 5.765 7.838 39.189", "Si 3.839 5.888 39.747", "Sc 3.847 3.947 41.945", "Si 5.764 5.889 41.337", "Si 7.575 5.467 33.864", "Si 1.915 1.853 35.027", "Si 1.915 3.855 36.469", "Sc 7.455 2.217 36.988", "Sc 1.915 3.947 39.200", "Si 7.684 2.038 39.758", "Sc 7.692 7.800 41.937", "Si 1.915 2.027 41.344", "Si 7.761 1.689 33.554", "Si 1.915 5.776 34.998", "Si 1.915 7.691 36.504", "Sc 7.488 5.709 36.927", "Sc 1.915 7.801 39.177", "Si 7.690 5.888 39.747", "Sc 7.682 3.946 41.945", "Si 1.915 5.869 41.342", "Sc 1.914 5.838 44.109", "Si 7.690 3.911 44.717", "Sc 7.688 1.972 46.880", "Sc 1.914 3.860 49.074", "Si 7.689 1.933 49.648", "Si 1.914 3.900 46.290", "Sc 7.689 7.694 51.814", "Si 1.914 1.920 51.221", "Sc 1.915 1.991 44.109", "Si 7.690 7.759 44.717", "Sc 7.689 5.821 46.881", "Sc 1.914 7.711 49.075", "Si 7.689 5.783 49.649", "Si 1.914 7.750 46.290", "Sc 7.689 3.845 51.814", "Si 1.914 5.769 51.221", "Sc 5.764 5.837 44.113", "Si 3.838 3.911 44.717", "Sc 3.840 1.972 46.880", "Sc 5.764 3.860 49.075", "Si 3.839 1.933 49.648", "Si 5.764 3.901 46.295", "Sc 3.839 7.694 51.814", "Si 5.764 1.920 51.221", "Sc 5.764 1.991 44.116", "Si 3.838 7.759 44.717", "Sc 3.839 5.821 46.881", "Sc 5.764 7.711 49.074", "Si 3.839 5.783 49.649", "Si 5.764 7.749 46.290", "Sc 3.839 3.845 51.814", "Si 5.764 5.769 51.221"]}, "notes_on_the_results": {"warnings": ["At the interface r²SCAN puts C 0.49 eV lower as an interstitial, so the main values aren't those of its lowest site.", "In r²SCAN the Fermi level of the clean cell lies at or past a band edge of Si. Carriers then limit the shift, which depends on the method's gap and the slab's thickness.", "In HSE06 the Fermi level of the clean cell lies at or past a band edge of Si. Carriers then limit the shift, which depends on the method's gap and the slab's thickness.", "In r²SCAN the segregation energy from Si changes by +0.17 eV at the lower density, so the main value isn't a lone dopant's.", "Inside ScSi, r²SCAN puts C 1.18 eV lower as an interstitial, so the main value from there isn't counted from its lowest site."]}, "run_times": ["r²SCAN relaxation in our DFT code, 24 runs (148 to 149 atoms): 136 to 514 s each on 16 vCPUs (AMD EPYC).", "search of the dopant's sites with the learned potential PET-MAD (148 atoms): 326 s on 16 vCPUs (Intel Xeon).", "r²SCAN single point in our DFT code, 26 runs (2 to 149 atoms): 3 to 663 s each on 16 vCPUs (AMD EPYC).", "HSE06 single point in our DFT code, 12 runs (148 to 149 atoms): 228 to 458 s each on 32 vCPUs (AMD EPYC).", "HSE06 single point in our DFT code (2 atoms): 7 s on 16 vCPUs (AMD EPYC).", "run in our DFT code that needed a larger machine, 5 runs (592 atoms): 538 to 1,120 s each on 60 vCPUs (AMD EPYC, Intel Xeon).", "r²SCAN relaxation in our DFT code, 5 runs (592 atoms): 690 to 1,025 s each on 60 vCPUs (AMD EPYC, Intel Xeon).", "run in our DFT code that needed a larger machine, 4 runs (592 atoms): 289 to 785 s each on 32 vCPUs (AMD EPYC).", "r²SCAN single point in our DFT code, 4 runs (592 atoms): 479 to 636 s each on 60 vCPUs (Intel Xeon).", "r²SCAN single point in our DFT code (592 atoms): 823 s on 32 vCPUs (AMD EPYC).", "r²SCAN band edges of a bulk crystal in our DFT code, 2 runs (2 atoms): 5 s each on 16 vCPUs (AMD EPYC).", "HSE06 band edges of a bulk crystal in our DFT code (2 atoms): 7 s on 16 vCPUs (AMD EPYC)."]}